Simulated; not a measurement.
{"formula": "Mg3MnO4", "space_group": "Pm-3m", "property": "relaxed structure and formation energy", "method": {"name": "r²SCAN+U (U = 1.7 eV on Mn)", "program": "dft", "known_error": "On oxides and halides with a U in our tests, it missed measured formation enthalpies by 0.03 eV per atom and volumes by 1% on average. Its competing phases and elements may have used any of our builds. Put on one zero, their energies agreed within 0.13 meV per atom in nine of ten, but about one magnetic run in fifty ended in another state."}, "notes": ["A learned potential took the relaxation's first steps, and DFT finished it. No distortion of lower symmetry was looked for, except any that an order of spins or orbitals brings, so the crystal may be unstable against one.", "The hull is built from a list of measured and predicted phases of these elements, in the same method. Most of those were relaxed by a learned potential and then loosely by DFT, which in a few left the potential's cell as it was.", "The energies of the metals with a U, and of O₂, F₂ and Cl₂, each have a shift that is fitted to measured formation enthalpies.", "A label such as O1 counts that element's sites, in the structure's order.", "The formation energy is relative to hcp Mg, Mn's fitted energy and O₂'s fitted energy.", "The relaxed crystal is itself among the listed phases, one from the Materials Project.", "Its gap is called direct or indirect in the zone of the magnetic cell, which is twice as large as the crystal's primitive cell and folds its bands.", "In our tests on oxides of divalent Mn or Ni, the gap in r²SCAN with a U was mostly too narrow, by up to 1.8 eV.", "r²SCAN+U can choose the wrong magnetic order, or give one to a crystal that really has none."], "values": {"formation_energy_eV_per_atom": -2.747, "energy_above_hull_meV_per_atom": 31, "band_gap_eV": 2.76, "gap_is_direct": false, "least_direct_gap_eV": 2.94, "density_g_per_cm3": 4.05, "volume_Å3_per_atom": 9.83, "magnetic_order": "antiferromagnetic", "kind_of_order_is_decided_in_this_method": true, "net_moment_μB_per_formula_unit": 0.0, "dimensions_of_bonding": 3, "is_polar": false, "nearest_neighbours_Å": {"Mg–O": 2.14, "Mn–O": 2.14}, "neighbours": {"Mg": "6 O at 2.14 Å [MgO₆ octahedron]", "Mn": "6 O at 2.14 Å [MnO₆ octahedron]", "O1": "6 Mg at 2.14 Å", "O2": "4 Mg at 2.14 Å and 2 Mn at 2.14 Å"}, "shortest_distances_of_other_pairs_Å": {"Mg–Mg": 3.03, "Mg–Mn": 3.03}, "lowest_mixture_of_other_formulas": [{"formula": "MgO", "space_group": "Fm-3m", "share_of_atoms": 0.75, "formation_energy_eV_per_atom": -3.047, "structure_is_from": "the Materials Project"}, {"formula": "MnO", "space_group": "Fm-3m", "share_of_atoms": 0.25, "formation_energy_eV_per_atom": -1.97, "structure_is_from": "the Materials Project"}], "energy_above_that_mixture_meV_per_atom": 31}, "structure": {"cell": {"a": 4.285}, "sites": [["Mg", "3c", 0, 0.5, 0.5], ["Mn", "1a", 0, 0, 0], ["O", "1b", 0.5, 0.5, 0.5], ["O", "3d", 0.5, 0, 0]], "relaxed_in": "r²SCAN+U (U = 1.7 eV on Mn)", "before_relaxation": {"source": "a calculated one from the Materials Project", "space_group": "Pm-3m", "cell": {"a": 4.337}, "sites": [["Mg", "3c", 0, 0.5, 0.5], ["Mn", "1a", 0, 0, 0], ["O", "1b", 0.5, 0.5, 0.5], ["O", "3d", 0.5, 0, 0]]}}, "notes_on_the_results": {"notes": ["Through its 6 O, Mg shares edges with 8 Mg and 4 Mn, and corners with 6 Mg (Mg–O–Mg 180°). Through its 6 O, Mn shares edges with 12 Mg, and corners with 6 Mn (Mn–O–Mn 180°).", "Another structure of this formula, one from the Materials Project in space group I4/mmm, lies 7 meV per atom below the crystal. That structure has a formation energy of −2.754 eV per atom and 9.8 Å³ per atom, and is listed with 8 atoms in its primitive cell. On its own mesh of k-points, that structure's gap is 2.9 eV in r²SCAN+U (a full calculation may find another magnetic order, and a gap that differs by about 1 eV).", "Occupations of the d shells' natural orbitals, out of 1 for each spin, with U = 1.7 eV on Mn: Mn, majority 1.00 × 3, 0.99 × 2 and minority 0.12 × 2, 0.04 × 3."]}, "run_times": {"relaxation_and_ground_state": ["The learned potential PET-OMat, first guess at the structure, which DFT may not use (8 atoms): 7 s on 4 vCPUs (Intel Xeon).", "r²SCAN+U single point, 8 runs (spin-polarised): from 5 s (8 atoms, 128 k-points, light settings) to 11 s (16 atoms, 54 k-points, light settings) on 4 vCPUs (AMD EPYC), summing to 60 s.", "r²SCAN+U relaxation (8 atoms, 108 k-points, spin-polarised, 5 steps): 8 s on 4 vCPUs (AMD EPYC).", "r²SCAN+U single point with band energies (16 atoms, 6×6×6 k-mesh, bands at 32 k-points, spin-polarised): 9 s on 16 vCPUs (AMD EPYC).", "r²SCAN+U single point with band energies (16 atoms, 6×6×6 k-mesh, bands at 12 k-points, spin-polarised): 12 s on 4 vCPUs (AMD EPYC).", "Together these used 8.2 vCPU-minutes."]}}